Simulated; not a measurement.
{"formula": "C8H10CuN8O6", "space_group": "P-1", "property": "relaxed structure and formation energy", "method": {"name": "r²SCAN+rVV10", "program": "dft", "known_error": "On molecular and organic crystals with hydrogen in our tests, none with a Hubbard U, it put 14 formation energies 0.1 eV per atom below their measured enthalpies, and made volumes 5% too small, on average. Its competing phases and elements may have used any of our builds. Put on one zero, their energies agreed within 0.13 meV per atom in nine of ten, but about one magnetic run in fifty ended in another state."}, "notes": ["The hull is built from a list of measured and predicted phases of these elements, in the same method. Most of those were relaxed by a learned potential and then loosely by DFT, which in a few left the potential's cell as it was.", "In our tests the cohesive energies of 22 transition metals missed by 0.4 eV per atom on average, and a compound carries its elements' errors in proportion.", "The formation energy leaves out zero-point energy, which matters with so much hydrogen, and in our tests those of compounds rich in N–H bonds lay 0.06 to 0.19 eV per atom below their measured enthalpies.", "The cohesive energy is relative to free atoms, and not to free molecules.", "An organic compound can lie far above the hull and still keep, since its bonds change only over high barriers.", "The groups are judged by their atoms' distances, and leave out bonds to metals.", "A label such as C1 counts that element's sites, in the structure's order.", "The formation energy is relative to fcc Cu, graphite, O₂ molecules, N₂ molecules and H₂ molecules.", "Our list of phases has no other structure of this formula, so none was compared.", "r²SCAN binds monovalent Cu in oxides too weakly against divalent Cu and the metal, by about 0.1 eV for each Cu atom in our test against measurement. So it makes Cu₂O unstable against CuO and Cu, though the real one is stable.", "Without a U, the gap in r²SCAN+rVV10 of a compound with moments on an open d shell can be several times too narrow.", "r²SCAN+rVV10 can choose the wrong magnetic order, or give one to a crystal that really has none."], "caution": "Some of these results are doubtful; see the notes after them.", "structure": {"cell": {"a": 5.621, "b": 7.015, "c": 8.804, "alpha": 80.41, "beta": 82.1, "gamma": 69.49}, "sites": [["Cu", "1a", 0, 0, 0], ["C", "2i", -0.0059, 0.6737, 0.6453], ["C", "2i", 0.0503, 0.2374, 0.2205], ["C", "2i", 0.1723, 0.7212, 0.5344], ["C", "2i", 0.2374, 0.9318, 0.6849], ["O", "2i", 0.1152, 0.7134, 0.1067], ["O", "2i", 0.4504, 0.8072, 0.0541], ["O", "2i", 0.4797, 0.505, 0.1791], ["N", "2i", 0.0675, 0.8913, 0.8001], ["N", "2i", 0.2924, 0.8472, 0.552], ["N", "2i", 0.3565, 0.6716, 0.1137], ["N", "2i", 0.3556, 0.0607, 0.7004], ["H", "2i", 0.1048, 0.428, 0.3689], ["H", "2i", 0.1828, 0.2686, 0.1261], ["H", "2i", 0.2227, 0.6554, 0.4261], ["H", "2i", 0.3372, 0.1204, 0.7998], ["H", "2i", 0.4823, 0.09, 0.6116]], "relaxed_in": "r²SCAN+rVV10", "before_relaxation": {"source": "a measured one from the Crystallography Open Database", "space_group": "P-1", "cell": {"a": 5.691, "b": 7.091, "c": 8.983, "alpha": 81.02, "beta": 81.46, "gamma": 69.51}, "sites": [["Cu", "1a", 0, 0, 0], ["C", "2i", 0.0054, 0.6679, 0.6526], ["C", "2i", 0.0383, 0.2439, 0.2172], ["C", "2i", 0.1782, 0.7166, 0.541], ["C", "2i", 0.2395, 0.928, 0.6862], ["O", "2i", 0.1119, 0.7186, 0.1056], ["O", "2i", 0.4385, 0.8156, 0.0538], ["O", "2i", 0.4695, 0.5207, 0.1801], ["N", "2i", 0.0748, 0.8868, 0.8024], ["N", "2i", 0.2939, 0.8443, 0.5557], ["N", "2i", 0.3487, 0.6818, 0.1139], ["N", "2i", 0.3545, 0.0579, 0.6997], ["H", "2i", 0.0762, 0.4203, 0.3609], ["H", "2i", 0.1502, 0.2752, 0.1391], ["H", "2i", 0.2144, 0.6566, 0.4515], ["H", "2i", 0.3251, 0.115, 0.7814], ["H", "2i", 0.4582, 0.0848, 0.6267]]}}, "values": {"formation_energy_eV_per_atom": -0.195, "energy_above_hull_meV_per_atom": 399, "cohesive_energy_eV_per_atom": 4.58, "band_gap_eV": 1.71, "gap_is_direct": false, "least_direct_gap_eV": 1.8, "density_g_per_cm3": 1.96, "volume_Å3_per_atom": 9.68, "magnetic_order": "ferromagnetic", "kind_of_order_is_decided_in_this_method": false, "net_moment_μB_per_formula_unit": 1.0, "covalent_groups_of_non_metals_per_formula_unit": {"C4H5N3": 2, "NO3": 2}, "dimensions_of_bonding": 0, "is_polar": false, "nearest_neighbours_Å": {"N–H": 1.01, "C–H": 1.08, "O–N": 1.22, "C–N": 1.32, "Cu–N": 1.97}, "neighbours": {"Cu": "2 N at 1.97 Å and 4 O (2 at 1.99 and 2 at 2.49 Å) [2 more N at 2.62 Å]", "C1": "1 H at 1.08 Å and 2 C at 1.38 and 1.39 Å (C–C–C 116°)", "C2 and C3": "1 H at 1.08 to 1.09 Å, 1 N at 1.32 to 1.34 Å and 1 C at 1.38 to 1.39 Å (N–C–C 122 to 123°)", "C4": "3 N (1 at 1.33, 1 at 1.35 and 1 at 1.36 Å)", "O1": "1 N at 1.29 Å and 1 Cu at 1.99 Å (N–O–Cu 104°)", "O2": "1 N at 1.25 Å and 1 Cu at 2.49 Å (N–O–Cu 82°)", "O3": "1 N at 1.22 Å", "N1": "2 C at 1.34 and 1.36 Å (118° apart) and 1 Cu at 1.97 Å", "N2": "2 C at 1.32 and 1.35 Å (118° apart)", "N3": "3 O (1 at 1.22, 1 at 1.25 and 1 at 1.29 Å)", "N4": "2 H at 1.01 and 1.03 Å (119° apart) and 1 C at 1.33 Å", "H1, H2 and H3": "1 C at 1.08 to 1.09 Å", "H4": "1 N at 1.01 Å, facing 1 O at 2.10 Å (N–H···O 142°)", "H5": "1 N at 1.03 Å, facing 1 N at 1.88 Å (N–H···N 178°)"}, "lowest_mixture_of_other_formulas": [{"formula": "NH4HCO3", "space_group": "Pccn", "share_of_atoms": 0.606, "formation_energy_eV_per_atom": -0.965, "structure_is_from": "the Materials Project"}, {"formula": "N2", "space_group": "P4_2/mnm", "share_of_atoms": 0.182, "formation_energy_eV_per_atom": -0.047, "structure_is_from": "the Materials Project"}, {"formula": "C", "share_of_atoms": 0.182}, {"formula": "Cu", "share_of_atoms": 0.03}], "energy_above_that_mixture_meV_per_atom": 399}, "measured": ["Measured at 193 K: a = 5.691 Å, b = 7.091 Å, c = 8.983 Å, α = 81.02°, β = 81.46° and γ = 69.51° (Acta Crystallographica E, 2002; COD 2201002). The relaxed volume is 4.3% smaller. In the measured cell, the relaxed fractional coordinates put every atom but H within 0.11 Å of its measured place, and every H within 0.23 Å. A measured place of H is often rough, above all where it was found with X-rays, which hardly see H and put it too near the atom that it is bonded to.", "Measured: volume 10.11 Å³/atom (193 K, diffraction)."], "notes_on_the_results": {"notes": ["DFT reaches this structure both by itself and after a learned potential has taken the relaxation's first steps. No distortion of lower symmetry was looked for, except any that an order of spins or orbitals brings, so the crystal may be unstable against one.", "The lowest orders that were compared lie within 1 meV per magnetic atom of each other, so in this method the crystal would order only below about 10 K, if at all, unless other pairs of spins couple more strongly.", "Through its 4 O, Cu shares edges with 2 N. Through its 3 O, N3 shares an edge with 1 Cu. That count leaves out C.", "The strongest bonds, judged by their lengths, form separate CuC₈O₆N₈H₁₀ groups, and the shortest contact between those is N–H at 1.88 Å. Between atoms other than H it is N–N at 2.91 Å.", "The magnetic order is undecided, since the lowest states are too close to rank with confidence.", "The band gap runs from the top of the valence bands at the zone-boundary point k = (0, 0.5, 0.5) in the majority spin to the bottom of the conduction bands at the zone-boundary point k = (0.5, 0.5, 0) in the other. The least direct gap within one spin lies at the zone-boundary point k = (0, 0, 0.5). Here k is in the reciprocal axes of the conventional cell."]}, "run_times": {"relaxation_and_ground_state": ["The learned potential PET-MAD, first guess at the structure, which DFT may not use (33 atoms): 29 s on 4 vCPUs (AMD EPYC).", "r²SCAN+rVV10 single point, 17 runs: from 6 s (33 atoms, 24 k-points, light settings) to 12 s (66 atoms, 12 k-points, spin-polarised, light settings) on 16 vCPUs (AMD EPYC), summing to 2.5 min.", "r²SCAN+rVV10 relaxation, 6 runs (spin-polarised): from 26 s (33 atoms, 18 k-points, 9 steps) to 67 s (66 atoms, 72 k-points, 2 steps) on 16 vCPUs (AMD EPYC), summing to 4.1 min.", "r²SCAN+rVV10 single point with band energies, 2 runs (33 atoms, 144 k-points, spin-polarised): 40 s (bands at 115 k-points) and 46 s (bands at 73 k-points) on 16 vCPUs (AMD EPYC).", "Together these used 2.2 vCPU-hours."]}}